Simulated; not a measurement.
{"formula": "LaCoC2", "space_group": "Cc", "property": "relaxed structure and formation energy", "method": {"name": "r²SCAN", "program": "dft", "known_error": "On alloys and other crystals with few anions or none in our tests, it missed measured formation enthalpies by 0.05 eV per atom and volumes by 1.5% on average."}, "notes": ["A learned potential took the relaxation's first steps, and DFT finished it. No distortion of lower symmetry was looked for, except any that an order of spins or orbitals brings, so the crystal may be unstable against one.", "The hull is built from a list of measured and predicted phases of these elements, in the same method. Most of those were relaxed by a learned potential and then loosely by DFT, which in a few left the potential's cell as it was.", "In our tests the cohesive energies of 22 transition metals missed by 0.4 eV per atom on average, and a compound carries its elements' errors in proportion.", "A label such as C1 counts that element's sites, in the structure's order.", "r²SCAN puts the magnetic metals Cr, Fe and Co too low in energy beside many of their compounds, so one that has been made can seem unstable, most of all where that element is among its competing phases. In our tests, the formation energies of CoSb, Co₂P, Zr₂Co, HfCo₂, FeGe, FeSi and Cr₃Si lay about 0.1 to 0.2 eV per atom above measured ones, but those of Pt's alloys with Cr or Fe (CrPt₃, FePt, FePt₃ and Fe₃Pt) lay about as far below."], "caution": "Some of these results are doubtful; see the notes after them.", "values": {"formation_energy_eV_per_atom": -0.307, "energy_above_hull_meV_per_atom": 0, "cohesive_energy_eV_per_atom": 6.28, "band_gap_eV": 0.0, "states_at_fermi_level_per_eV_per_atom": 0.08, "unenhanced_sommerfeld_coefficient_mJ_per_K2_per_mol_of_atoms": 0.2, "density_g_per_cm3": 6.82, "volume_Å3_per_atom": 13.5, "magnetic_order": "none", "dimensions_of_bonding": 3, "is_polar": true, "nearest_neighbours_Å": {"C–C": 1.36, "Co–C": 1.95, "La–C": 2.74}, "neighbours": {"La": "8 C at 2.74 to 2.82 Å and 6 Co at 3.04 to 3.08 Å [4 more C at 3.69 to 3.74 Å]", "Co": "4 C (1 at 1.95, 2 at 2.01 and 1 at 2.02 Å) and 6 La at 3.04 to 3.08 Å", "C1": "1 C at 1.36 Å, 2 Co at 2.01 and 2.02 Å and 4 La (1 at 2.74, 1 at 2.77 and 2 at 2.79 Å)", "C2": "1 C at 1.36 Å, 2 Co at 1.95 and 2.01 Å and 4 La at 2.76 to 2.82 Å"}, "shortest_distances_of_other_pairs_Å": {"Co–Co": 3.79, "La–La": 3.79}, "lowest_mixture_of_other_formulas": [{"formula": "LaC2", "space_group": "C2/c", "share_of_atoms": 0.75, "formation_energy_eV_per_atom": -0.324, "structure_is_from": "Alexandria"}, {"formula": "Co", "share_of_atoms": 0.25}], "energy_above_that_mixture_meV_per_atom": -64}, "structure": {"cell": {"a": 5.464, "b": 5.465, "c": 7.403, "beta": 102.31}, "sites": [["La", "4a", 0, 0.075, 0], ["Co", "4a", 0.0582, 0.4271, 0.6934], ["C", "4a", 0.332, 0.1774, 0.7717], ["C", "4a", 0.4835, 0.0766, 0.9238]], "relaxed_in": "r²SCAN", "before_relaxation": {"source": "a calculated one from the Materials Project", "space_group": "Cc", "cell": {"a": 5.458, "b": 5.461, "c": 7.408, "beta": 102.4}, "sites": [["La", "4a", 0, 0.0749, 0], ["Co", "4a", 0.0581, 0.4278, 0.6929], ["C", "4a", 0.3312, 0.1784, 0.7714], ["C", "4a", 0.4828, 0.0764, 0.9235]]}}, "notes_on_the_results": {"notes": ["The states at the Fermi level are averaged over about 0.1 eV. Its bands overlap so little that this average may be what gives it most of them, so they and the Sommerfeld coefficient are only rough.", "The formation energy is relative to double hcp La, ferromagnetic fcc Co (lower in r²SCAN than its usual form) and graphite.", "The LaC₂ in the mixture lies 2 meV per atom below a measured form, which is in space group I4/mmm (COD 4124622).", "Another structure of this formula, one built by analogy with a form of GdCoC₂, in space group Amm2, lies 21 meV per atom above the crystal.", "The relaxed crystal is itself among the listed phases, one from the Materials Project, and the Materials Project or the COD lists a sample in its space group.", "No lower state came from starting with parallel spins.", "Any gap is under 0.05 eV, as the valence and conduction bands touch or nearly do. They are at most 0.02 eV apart.", "Its bands, in r²SCAN, touch or overlap only slightly, and that functional can close a real gap."]}, "run_times": {"relaxation_and_ground_state": ["r²SCAN single point, 4 runs (8 atoms): from 19 s (324 k-points, light settings) to 91 s (324 k-points, spin-polarised, light settings) on 4 vCPUs (AMD EPYC), summing to 3.0 min.", "r²SCAN single point (8 atoms, 845 k-points): 11 s on 16 vCPUs (AMD EPYC).", "r²SCAN relaxation, 2 runs (8 atoms): 19 s (392 k-points, 2 steps) and 40 s (192 k-points, 7 steps) on 16 vCPUs.", "r²SCAN single point with band energies, 2 runs (8 atoms, 400 k-points): 29 s (bands at 518 k-points) and 38 s (bands at 1,774 k-points) on 16 vCPUs.", "r²SCAN single point with band energies (8 atoms, 400 k-points, bands at 22 k-points): 21 s on 4 vCPUs (AMD EPYC).", "Together these used 50 vCPU-minutes."]}}